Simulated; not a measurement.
{"formula": "TlBa2Nb3O10", "space_group": "P4/mmm", "property": "spin–orbit splittings at the band edges", "method": {"name": "r²SCAN with spin–orbit coupling", "program": "dft", "known_error": "In our tests on 11 semiconductors with no atom heavier than tellurium, r²SCAN's split-off energies were typically 5% under the measured ones (in Carrier and Wei, arXiv:cond-mat/0403409), while its gaps are usually too narrow, and its spin splittings have had only one test against measurement (Sakano et al., arXiv:1205.3005)."}, "notes": ["The bands, and so the gap, were made self-consistent with spin–orbit coupling, with no atom moved.", "The crystal has an inversion, which with time reversal keeps every level twofold, so no band's spins are split.", "The remaining notes are on the crystal's structure and ground state.", "The gap in r²SCAN is typically 20 to 30% too narrow, by our tests."], "values": {"r²SCAN_gap_without_the_coupling_eV": 1.93, "r²SCAN_gap_with_the_coupling_eV": 1.93, "valence_top_at": "M", "conduction_bottom_at": "Z", "valence_spin_splitting_meV": 0, "valence_spin_splitting_coefficient_α_eV_Å": 0, "conduction_spin_splitting_meV": 0, "conduction_spin_splitting_coefficient_α_eV_Å": 0}, "structure": {"cell": {"a": 3.959, "c": 15.612}, "sites": [["Tl", "1a", 0, 0, 0], ["Ba", "2g", 0, 0, 0.3543], ["Nb", "1d", 0.5, 0.5, 0.5], ["Nb", "2h", 0.5, 0.5, 0.2045], ["O", "2e", 0, 0.5, 0.5], ["O", "2h", 0.5, 0.5, 0.092], ["O", "2h", 0.5, 0.5, 0.3739], ["O", "4i", 0, 0.5, 0.2303]], "relaxed_in": "r²SCAN", "starting_structure": "a calculated one, made by putting other elements into a structure from the Materials Project or the Crystallography Open Database and relaxing it with the learned potential PET-OMat"}, "ground_state": {"method": "r²SCAN", "program": "dft", "energy_above_hull_meV_per_atom": 17, "magnetic_order": "none"}, "notes_on_the_results": {"notes": ["Without the coupling, neither edge is a threefold level that lies clear of the other bands, so no split-off energy is given."]}, "run_times": {"this_property": ["r²SCAN+SOC single point with band energies (16 atoms, 32 k-points, with a search for the band edges over many further k-points): 12 s on 16 vCPUs (Intel Xeon)."]}}